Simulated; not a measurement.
{"formula": "SrY2PtO5", "space_group": "P4/mbm", "property": "orbital make-up of the electronic states", "method": {"name": "r²SCAN, with Löwdin's projections of the states", "program": "our DFT code", "known_error": "In our tests on 61 crystals, our DFT code and VASP agreed within 0.05 eV on a centre and 1 point on a share nine times in ten, but another choice of orbitals often changes a share by 10 to 60% of itself, and typically moves a centre by 0.1 eV, or by 0.3 for an early metal's d and 0.7 for a metal's p."}, "notes": ["Our DFT code projects the states on free atoms' orbitals, made orthogonal by Löwdin's method, and our own script averages over energy, so counts and shares are approximate.", "A shell's centre is the mean energy of the middle 80% of its filled states, over all its element's atoms, and its marks are the means around their 10% and 90% points. Its count includes its share of the bonds, so a formally empty shell has one too.", "What a shell has below the lowest energy that is counted, as in the 2s bands of N, O and F, is left out, so its count can be short.", "Energies are from the valence-band top, and states are counted down to −12 eV. A shell may have gaps between its marks, so its centre is a mean and needn't be a level. Weight in a distant band can pull a mark far out, and the centre too.", "The shares of the highest filled and the lowest empty state are means over any states that are degenerate with them. Those within 0.3 eV can differ, since a flatter band nearby can outweigh that state.", "The rest of the states lies in shells that aren't named, such as most elements' outer s, or in no orbital, as between the atoms. Most metals' empty p shells aren't projected on, so their neighbours' counts and shares take in part of that weight.", "The empty d shell of Sr is projected on for the shares, and not for the counts.", "The d shells of Sr and Y are wide enough to take in part of the neighbours' states, so their weight in the filled states can be too high.", "These states are calculated without spin–orbit coupling, which would split Pt 5d.", "The remaining notes are on the crystal's structure and ground state.", "In our tests on compounds of Rh, Ir, Pd, Pt or Au with oxygen or a halogen, the gap in r²SCAN was typically 30 to 50% narrower than HSE06's, which may itself be too wide.", "With spin–orbit coupling a gap in r²SCAN is usually too narrow, so it needn't be nearer the real one than the gap without."], "structure": {"cell": {"a": 6.474, "c": 5.832}, "sites": [["Sr", "2a", 0, 0, 0], ["Y", "4h", 0.1736, 0.6736, 0.5], ["Pt", "2d", 0, 0.5, 0], ["O", "2b", 0, 0, 0.5], ["O", "8k", 0.357, 0.857, 0.2576]], "relaxed_in": "r²SCAN", "starting_structure": "a calculated one from the Alexandria database"}, "values": {"filled_shells": {"Y 4d": {"electrons_per_atom": 1.2, "centre_eV": -3.55, "lower_mark_eV": -5.8, "upper_mark_eV": -1.3}, "Pt 5d": {"electrons_per_atom": 8.3, "centre_eV": -2.65, "lower_mark_eV": -5.9, "upper_mark_eV": -0.3}, "O 2p": {"electrons_per_atom": 5.0, "centre_eV": -3.21, "lower_mark_eV": -5.6, "upper_mark_eV": -0.9}}, "shares_within_0.3_eV_of_the_valence_band_top_percent": {"O 2p": 50, "Pt 5d": 46, "Y 4d": 2, "Sr 4d": 1, "the rest": 1}, "shares_within_0.3_eV_of_the_conduction_band_bottom_percent": {"Pt 5d": 37, "O 2p": 23, "Y 4d": 20, "Sr 4d": 7, "the rest": 13}, "shares_of_the_highest_filled_state_percent": {"Pt 5d": 56, "O 2p": 40, "Sr 4d": 2, "Y 4d": 1, "the rest": 1}, "shares_of_the_lowest_empty_state_percent": {"Pt 5d": 40, "Y 4d": 25, "O 2p": 23, "Sr 4d": 1, "the rest": 11}}, "ground_state": {"method": "r²SCAN", "program": "our DFT code", "energy_above_hull_meV_per_atom": 52, "magnetic_order": "none"}, "run_times": {"this_property": ["Our DFT code, r²SCAN single point with density of states, 2 runs (18 atoms, 80 k-points, 810-point k-mesh for the density of states): 17 to 19 s each on 16 vCPUs (AMD EPYC).", "Of these, the runs added for the analysis of the shells (methods run: r²SCAN) used 5.1 vCPU-minutes.", "Of these, the runs added for the analysis of the band edges (methods run: r²SCAN) used 4.5 vCPU-minutes.", "A calculation may also rest on runs that weren't added for it."]}}